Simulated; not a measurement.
{"formula": "RbFeMo2O8", "space_group": "P-3m1", "property": "relaxed structure and ground state", "method": {"name": "PBEsol", "program": "dft", "in_general": "The crystal is relaxed with density functional theory in a plane-wave PAW code, using PBEsol, a GGA functional, with spin. DFT starts from a learned potential's guess (PET-MAD or PET-OMat) where that lies near the starting structure, and from the starting structure too where the guess goes far. A few collinear magnetic orders are tried wherever a moment survives, and the relaxation keeps the starting symmetry unless such an order lowers it. All this is at 0 K, for perfectly ordered crystals, without zero-point energy, spin–orbit coupling, a Hubbard U or long-range dispersion forces."}, "caution": "Some of these results are doubtful; see the notes after them.", "structure": {"cell": {"a": 5.692, "c": 7.459}, "sites": [["Rb", "1a", 0, 0, 0], ["Fe", "1b", 0, 0, 0.5], ["Mo", "2d", "1/3", "2/3", 0.2688], ["O", "2d", "1/3", "2/3", 0.0375], ["O", "6i", 0.1615, 0.8385, 0.3425]], "relaxed_in": "PBEsol", "starting_structure": "a calculated one from the Materials Project", "before_relaxation": {"space_group": "P-3m1", "cell": {"a": 5.788, "c": 7.877}, "sites": [["Rb", "1a", 0, 0, 0], ["Fe", "1b", 0, 0, 0.5], ["Mo", "2d", "1/3", "2/3", 0.2791], ["O", "2d", "1/3", "2/3", 0.0568], ["O", "6i", 0.1614, 0.8386, 0.3486]]}}, "values": {"volume_Å3_per_atom": 17.44, "density_g_per_cm3": 3.66, "formation_energy_eV_per_atom": -1.885, "band_gap_eV": 1.02, "least_direct_gap_eV": 1.05, "magnetic_order": "antiferromagnetic", "net_spin_moment_μB_per_formula_unit": 0.0, "largest_atomic_spin_moment_μB": 3.73}, "notes_on_the_results": {"notes": ["Relaxed RbFeMo₂O₈: space group P-3m1, 12 atoms in the primitive cell, 17.44 Å³ per atom, 3.66 g/cm³", "Neighbours: Rb has 12 O (6 at 3.01 and 6 at 3.30 Å). Fe has 6 O at 1.98 Å [FeO₆ octahedron]. Mo has 4 O (1 at 1.72 and 3 at 1.78 Å) [MoO₄ tetrahedron]. O1 has 1 Mo at 1.72 Å and 3 Rb at 3.30 Å. O2 has 1 Mo at 1.78 Å, 1 Fe at 1.98 Å (Mo–O–Fe 162°) and 1 Rb at 3.01 Å. The shortest Fe–Mo distance is 3.71 Å, Rb–Fe 3.73 Å and Rb–Mo 3.85 Å.", "Formation energy: −1.885 eV per atom, from bcc Rb (space group Im-3m), hcp Fe (space group P6_3/mmc, antiferromagnetic in PBEsol, unlike the real metal; PBEsol puts this form 37 meV per atom lower than bcc Fe), bcc Mo (space group Im-3m) and O₂ molecules.", "Magnetism: antiferromagnetic, with no net moment. Spins are opposed in 2/3 of the Fe–Fe pairs at 5.69 Å and in all at 7.46 Å. The spins form alternating (011) layers, 4.1 Å apart. The moments within atomic spheres, whose radii are about 0.4 of each atom's shortest bond and so grow with it, are Fe ±3.73, O2 ±0.07 μB.", "This is the lowest state found from five collinear starts. On the structure relaxed from parallel spins, rougher runs with fewer k-points give the states these energies in meV per Fe, by the share of Fe–Fe pairs that are opposed: this order (2/3 at 5.69 Å and all at 7.46 Å), −18.6; 2/3 at 5.69 Å and none at 7.46 Å, −18.6; none at 5.69 Å and all at 7.46 Å, −0.2; parallel, 0. With the full k-points, and relaxed only where that promised a gain, this state lies 18.7 meV per Fe below parallel spins. Relaxing this order promised next to no gain, so its structure is the one to which the parallel start relaxed. The list leaves out the state without moments, which lies at +1020.", "By our own fit to the orders' energies, the Fe–Fe pairs at 5.69 Å favour opposed spins, yet this order has 1/3 of them parallel. So a non-collinear order, which this search leaves out, is likely to be lower.", "Band gap (PBEsol): 1.02 eV, indirect. The least direct gap is 1.05 eV. That is in the zone of the magnetic cell, which is twice as large as the crystal's primitive cell and folds its bands."]}, "run_times": {"this_calculation": ["PBEsol single point, 9 runs: from 5 s (12 atoms, 48 k-points, spin-polarised) to 22 s (12 atoms, 288 k-points, spin-polarised) on 4 vCPUs, summing to 1.8 min.", "PBEsol single point, 2 runs (24 atoms, spin-polarised): 7 s (144 k-points) and 27 s (108 k-points) on 16 vCPUs.", "PBEsol relaxation, 2 runs (12 atoms, 100 k-points, 8 steps): 18 s (spin-polarised) and 19 s on 4 vCPUs (AMD EPYC).", "PBEsol relaxation (12 atoms, 240 k-points, 2 steps): 4 s on 16 vCPUs (AMD EPYC).", "PBEsol single point with band energies, 2 runs (24 atoms, 108 k-points, spin-polarised): 16 s (bands at 43 k-points) and 21 s (bands at 75 k-points) on 16 vCPUs.", "Together these used 30 vCPU-minutes."]}}